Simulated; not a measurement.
{"formula": "K2CoI4", "space_group": "P2_1/m", "property": "altermagnetism and spin splitting", "method": {"name": "r²SCAN+U+rVV10 (U = 2.3 eV on Co)", "program": "dft", "known_error": "Its classing of a given order agreed with a second analysis for all 137 antiferromagnets in our tests, so it is as sure as the calculated order and structure."}, "notes": ["These values belong to the calculated collinear order, which may well not be the real one, and another order would have others.", "In the calculated order, spins are opposed in half of the Co–Co pairs at 6.24 Å and in half at 6.92 Å. The real crystal's pattern can be another.", "The values leave out spin–orbit coupling.", "The remaining notes are on the crystal's structure and ground state.", "In our tests on five chlorides and bromides, the gap in r²SCAN with a U was up to 1.5 eV too narrow.", "With spin–orbit coupling a gap in r²SCAN+U+rVV10 is usually too narrow, so it needn't be nearer the real one than the gap without.", "r²SCAN+U+rVV10 can choose the wrong magnetic order, or give one to a crystal that really has none."], "caution": "The crystal's structure or ground state is in some doubt; see the notes after the results.", "values": {"is_altermagnet": false, "largest_spin_moment_within_a_sphere_μB": 2.58}, "structure": {"cell": {"a": 7.754, "b": 7.987, "c": 9.463, "beta": 108.01}, "sites": [["K", "2e", 0.2246, 0.25, 0.0544], ["K", "2e", 0.2591, 0.25, 0.5669], ["Co", "2e", 0.7804, 0.25, 0.1994], ["I", "2e", 0.5863, 0.25, 0.3808], ["I", "2e", 0.5963, 0.25, 0.9171], ["I", "4f", -0.0031, 0.0036, 0.7413]], "relaxed_in": "r²SCAN+U+rVV10 (U = 2.3 eV on Co)", "starting_structure": "a calculated one from the Materials Project"}, "ground_state": {"method": "r²SCAN+U+rVV10", "program": "dft", "energy_above_hull_meV_per_atom": 0, "magnetic_order": "antiferromagnetic"}, "notes_on_the_results": {"notes": ["It isn't an altermagnet, since a translation takes one spin's atoms to the other's, which makes the two spins' bands the same at every k-point. None of the orders that were searched is one.", "The remaining notes are on the crystal's structure and ground state.", "The ground state's band edges weren't searched for again with spin–orbit coupling, so its gap with that may be too wide."]}}